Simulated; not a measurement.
{"formula": "Ti4Ta2Nb2Mo", "space_group": "P-1", "property": "Bader charges", "method": {"name": "r²SCAN, with Bader's analysis of the density", "program": "our DFT code", "known_error": "In our tests on over 100 crystals, our DFT code's and VASP's mean charges of an element differed by 0.01 e in the median, and by about 0.3 e at most, in perchlorates, where our DFT code's match a calculation with all the electrons."}, "notes": ["A Bader charge is not an oxidation state: in a salt it's usually smaller, and in an alloy it also counts how the atoms share the space.", "Our own script averages the atoms' charges, and gives any maximum of the density on a bond between two like atoms of a non-metal or metalloid to those atoms.", "Electrons between the atoms, as in an electride, count as an atom's unless the density has a maximum there.", "The values leave out spin–orbit coupling."], "structure": {"cell": {"a": 5.392, "b": 5.384, "c": 5.42, "alpha": 95.28, "beta": 94.31, "gamma": 94.32}, "sites": [["Ti", "2i", 0.2201, 0.5877, 0.8942], ["Ti", "2i", 0.4175, 0.1034, 0.7762], ["Ta", "2i", 0.1037, 0.7745, 0.4214], ["Nb", "2i", 0.3287, 0.3304, 0.327], ["Mo", "1a", 0, 0, 0]], "relaxed_in": "r²SCAN", "starting_structure": "a calculated one from the Alexandria database"}, "values": {"mean_charges_e": {"Ti": 0.86, "Ta": -0.54, "Nb": -0.48, "Mo": -1.42}, "mean_basin_volumes_Å3": {"Ti": 12.4, "Ta": 21.1, "Nb": 20.8, "Mo": 22.1}}, "ground_state": {"method": "r²SCAN", "program": "our DFT code", "energy_above_hull_meV_per_atom": 43, "magnetic_order": "none"}, "run_times": {"this_property": ["Our DFT code, r²SCAN single point with Bader charges (9 atoms, 600 k-points): 27 s on 16 vCPUs (AMD EPYC)."]}}